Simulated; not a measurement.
{"material": "amorphous Co₆₅Fe₂₅B₁₀", "nominal_atomic_percent": {"B": 10.0, "Co": 65.0, "Fe": 25.0}, "how_its_cells_were_made": "The learned potential PET-OMat-S 1.0 cooled 4 melts of about 100 atoms (starting temperature 2500 to 2800 K) at 70 to 680 K/ps, with its pressure corrected to DFT's, to 45% of their starting temperature, and then to 300 K in a few ps. VASP, in r²SCAN at one k-point, with collinear spin from a ferromagnetic start, then relaxed each glass's atoms and volume at 0 K. So fast a quench leaves more disorder than a real glass has, and the composition may really crystallise or unmix.", "cell": "Number 4 of 4. One cell's values scatter about the glass's.", "atoms_in_the_cell": {"B": 10, "Co": 66, "Fe": 25}, "structure": {"method": "A learned potential's quench, relaxed in r²SCAN by VASP.", "cubic_cell_side_angstrom": 10.251, "positions_angstrom": {"B": [[6.86, 0.68, 8.24], [5.26, 0.2, 5.46], [2.23, 5.62, 1.97], [0.85, 5.11, 8.79], [7.55, 2.21, 4.66], [9.5, 2.35, 9.99], [9.92, 6.84, 6.31], [5.6, 7.24, 2.99], [2.41, 2.81, 3.83], [8.37, 5.45, 2.41]], "Co": [[7.83, 3.7, 0.65], [0.11, 5.07, 2.39], [6.12, 6.24, 6.34], [8.95, 0.29, 6.32], [4.96, 5.7, 4.17], [9.4, 1.46, 4.26], [4.28, 3.42, 4.16], [9.78, 6.12, 4.44], [4.33, 4.63, 6.17], [7.42, 7.53, 8.01], [3.91, 9.0, 9.63], [8.98, 5.83, 0.41], [2.84, 10.15, 1.28], [4.65, 9.71, 3.47], [7.67, 8.84, 0.74], [9.56, 8.04, 9.93], [0.42, 2.1, 6.35], [7.2, 8.46, 3.04], [1.08, 10.14, 5.55], [2.71, 7.83, 1.34], [9.68, 2.42, 1.87], [0.58, 9.13, 1.73], [6.8, 1.57, 6.42], [4.89, 0.67, 0.3], [5.68, 1.63, 4.04], [8.2, 7.92, 5.56], [8.51, 4.03, 3.85], [3.56, 9.24, 5.65], [2.4, 3.32, 5.87], [2.32, 5.1, 4.03], [1.17, 7.15, 3.03], [6.45, 3.92, 5.07], [10.08, 8.66, 7.18], [3.48, 2.59, 0.28], [5.64, 7.12, 9.74], [0.53, 0.52, 8.15], [8.85, 0.02, 2.32], [5.64, 2.56, 1.51], [3.82, 3.06, 8.25], [3.66, 1.69, 2.45], [3.22, 1.12, 4.66], [1.32, 6.89, 7.69], [3.88, 4.23, 2.1], [6.33, 0.28, 2.08], [3.46, 6.8, 6.23], [1.26, 1.57, 0.49], [9.17, 7.42, 2.21], [7.54, 1.23, 0.29], [9.46, 6.36, 8.33], [7.32, 6.27, 4.03], [6.2, 9.38, 9.34], [4.81, 5.53, 8.27], [2.56, 4.95, 7.66], [4.9, 8.04, 7.58], [8.29, 5.45, 6.34], [6.35, 4.48, 2.6], [4.77, 0.34, 7.72], [5.16, 8.57, 1.42], [1.42, 7.66, 5.35], [6.87, 6.47, 1.41], [1.75, 3.4, 2.02], [2.23, 9.35, 3.53], [7.6, 2.17, 2.66], [2.83, 0.81, 9.17], [8.55, 1.78, 8.29], [9.65, 0.31, 0.07]], "Fe": [[6.49, 3.94, 7.45], [0.44, 4.78, 6.51], [6.7, 9.39, 6.77], [3.48, 7.41, 3.73], [7.36, 10.24, 4.47], [7.26, 5.47, 9.13], [9.15, 4.01, 8.49], [2.67, 4.75, 10.16], [4.69, 2.29, 6.23], [5.32, 4.42, 0.04], [5.89, 2.3, 9.13], [9.83, 8.97, 4.11], [5.66, 8.13, 4.99], [1.16, 1.12, 3.05], [2.41, 8.99, 7.56], [3.12, 6.96, 9.11], [1.02, 6.56, 0.36], [0.47, 3.48, 4.23], [8.45, 9.62, 8.59], [1.38, 9.11, 9.75], [4.41, 6.3, 1.49], [2.58, 1.16, 6.92], [1.28, 2.94, 8.49], [0.3, 4.03, 0.24], [8.64, 3.11, 6.16]]}}, "density": {"method": "The volume that VASP's r²SCAN gave after the learned potential's quench.", "known_error": "Against 31 measured amorphous metals it was 3% high on average, and its root-mean-square error in a change was 9%.", "g_per_cm3": 8.31}}